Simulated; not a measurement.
{"formula": "K2MoOCl5", "space_group": "I4mm", "property": "magnetic ground state among collinear orders", "method": {"name": "r²SCAN+U+rVV10 (U = 2.7 eV on Mo)", "program": "dft", "known_error": "On oxides and halides with a U in our tests, it told rightly whether a magnet has a net moment or is an antiferromagnet in 158 of 184, missed measured ordered moments by 0.3 μB on average, and gave an order to 10 of 11 that really have none. Its competing phases and elements may have used any of our builds. Put on one zero, their energies agreed within 0.13 meV per atom in nine of ten, but about one magnetic run in fifty ended in another state."}, "notes": ["The moments are spins alone, and a site's is that within a sphere whose radius is about 0.4 of its atom's shortest bond. That holds only a third to three quarters of a 4d or 5d ion's spin.", "A U can give moments to a compound with one d electron that really has none, as it does the metal SrVO₃, and VO₂, whose ions really pair."], "caution": "Some of these results are doubtful; see the notes after them.", "structure": {"cell": {"a": 6.956, "c": 9.193}, "sites": [["K", "4b", 0, 0.5, 0], ["Mo", "2a", 0, 0, 0.2275], ["O", "2a", 0, 0, 0.0444], ["Cl", "2a", 0, 0, 0.5002], ["Cl", "8c", 0.2438, 0.2438, 0.2523]], "relaxed_in": "r²SCAN+U+rVV10 (U = 2.7 eV on Mo)", "starting_structure": "a calculated one from the Alexandria database"}, "values": {"magnetic_order": "antiferromagnetic", "kind_of_order_is_decided_in_this_method": true, "net_moment_μB_per_formula_unit": 0.0, "site_moments_μB": {"Mo": [0.42, -0.42], "O": [0.1, -0.1]}, "list_of_orders": [{"order": "the ground state's order (spins opposed in half of the Mo–Mo pairs at 6.73 Å and all at 6.96 Å)", "energy_meV_per_magnetic_atom": -3.5}, {"order": "spins opposed in half of the Mo–Mo pairs at 6.73 Å and half at 6.96 Å", "energy_meV_per_magnetic_atom": -1.8}, {"order": "parallel spins", "energy_meV_per_magnetic_atom": 0}, {"order": "spins opposed in all of the Mo–Mo pairs at 6.73 Å and none at 6.96 Å", "energy_meV_per_magnetic_atom": 0.0}]}, "ground_state": {"method": "r²SCAN+U+rVV10", "program": "dft", "energy_above_hull_meV_per_atom": 22}, "notes_on_the_results": {"notes": ["By their coarse meshes of k-points, the list's energies can be several meV off.", "The crystal lies 22 meV per atom above another structure of this formula, a measured one (COD 1542178) in space group Pnma.", "Spins are opposed in half of the Mo–Mo pairs at 6.73 Å and in all at 6.96 Å. The spins form alternating (110) layers, 4.9 Å apart. With its spins parallel, the net moment is 1.00 μB per formula unit, which counts the spin outside the spheres too.", "This is the lowest state found from five collinear starts. The list's distances and energies, per Mo, are from rougher runs with fewer k-points, on the structure relaxed from parallel spins. With the full k-points, and relaxed only where that promised a gain, this state lies 3.5 meV per Mo below parallel spins. Relaxing this order promised next to no gain, so its structure is the one to which the parallel start relaxed. The list leaves out the state without moments, which lies at +742.", "The electrons with a U may settle in several states, and this is the lowest that a search found in this cell.", "The gap in r²SCAN+U+rVV10 may be too narrow, but a U on Mo or W can also open a gap in a crystal that is really a metal."]}}